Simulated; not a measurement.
{"formula": "ZnAl2S4", "space_group": "I-4", "property": "band gap under pressure", "method": {"name": "r²SCAN, from cells of slightly less and more volume with the shape and atoms relaxed, at 0 K", "program": "dft", "known_error": "In our tests of r²SCAN on nine mostly stiff crystals without moments, the gap's dE/d ln V was on average 1.0 eV from the measured one and its dE/dP 7 meV per GPa, though a soft crystal's error per GPa can be many times that."}, "notes": ["The remaining notes are on the crystal's structure and ground state.", "The gap in r²SCAN is typically 20 to 30% too narrow, by our tests."], "caution": "Some of these results are doubtful; see the notes after them.", "values": {"gap_slope_with_pressure_meV_per_GPa": null, "gap_slope_with_log_volume_eV": null, "least_direct_gap_slope_with_log_volume_eV": null, "hydrostatic_bulk_modulus_GPa": 51.5}, "structure": {"cell": {"a": 5.314, "c": 10.348}, "sites": [["Zn", "2a", 0, 0, 0], ["Al", "2b", 0, 0, 0.5], ["Al", "2c", 0, 0.5, 0.25], ["S", "8g", 0.2434, 0.2433, 0.6291]], "relaxed_in": "r²SCAN", "starting_structure": "a calculated one from the Open Quantum Materials Database"}, "ground_state": {"method": "r²SCAN", "program": "dft", "energy_above_hull_meV_per_atom": 0, "band_gap_eV": 3.67, "magnetic_order": "none"}, "notes_on_the_results": {"notes": ["With 2% less and more volume (steps of 0.02 in ln V), and the shape and atoms relaxed, the pressure changes by +1.07 and −0.99 GPa, which is a bulk modulus of 51.5 GPa. Each 1% of volume changes a by 0.37% and c by 0.25%.", "The r²SCAN gap changes by −22 meV when squeezed and by −12 meV when stretched. Those make no single slope. The squeezed side alone gives a dE/d ln V of 1.08 eV and the stretched side −0.61, and neither counts as a result.", "The least direct gap changes by −42 meV when squeezed and by +10 meV when stretched. Those make no single slope. The squeezed side alone gives a dE/d ln V of 2.12 eV and the stretched side 0.49, and neither counts as a result."]}, "run_times": {"this_property": ["r²SCAN relaxation in a fixed cell, 4 runs (7 atoms, 245 k-points): from 10 s (1 step) to 20 s (4 steps) on 4 vCPUs (AMD EPYC), summing to 62 s.", "r²SCAN relaxation in a fixed cell (7 atoms, 245 k-points, 1 step): 6 s on 16 vCPUs (AMD EPYC).", "r²SCAN single point with band energies, 3 runs (7 atoms, 75 k-points, bands at 25 k-points): 7 to 10 s each on 4 vCPUs (AMD EPYC), summing to 26 s.", "Together these used 7.5 vCPU-minutes."]}}